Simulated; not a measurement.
{"formula": "CrNi15Sb4", "space_group": "P4/mmm", "property": "relaxed structure and formation energy", "method": {"name": "r²SCAN", "program": "dft", "known_error": "On magnetic metals in our tests, it missed measured formation enthalpies by 0.08 eV per atom and volumes by 2% on average. Its competing phases and elements may have used any of our builds. Put on one zero, their energies agreed within 0.13 meV per atom in nine of ten, but about one magnetic run in fifty ended in another state."}, "notes": ["A learned potential took the relaxation's first steps, and DFT finished it. No distortion of lower symmetry was looked for, except any that an order of spins or orbitals brings, so the crystal may be unstable against one.", "The values with spin–orbit coupling rest on a further run, with no atom moved and the spins started along c. All the others leave it out.", "The hull is built from a list of measured and predicted phases of these elements, in the same method. Most of those were relaxed by a learned potential and then loosely by DFT, which in a few left the potential's cell as it was.", "In our tests the cohesive energies of 22 transition metals missed by 0.4 eV per atom on average, and a compound carries its elements' errors in proportion.", "The states at the Fermi level are averaged over about 0.1 eV.", "A label such as Ni1 counts that element's sites, in the structure's order.", "Our list of phases has no other structure of this formula, so none was compared.", "r²SCAN puts the magnetic metals Cr, Fe and Co too low in energy beside many of their compounds, so one that has been made can seem unstable, most of all where that element is among its competing phases. In our tests, the formation energies of CoSb, Co₂P, Zr₂Co, HfCo₂, FeGe, FeSi and Cr₃Si lay about 0.1 to 0.2 eV per atom above measured ones, but those of Pt's alloys with Cr or Fe (CrPt₃, FePt, FePt₃ and Fe₃Pt) lay about as far below.", "r²SCAN can give a metal moments that are too large, or that the real one lacks, and can choose the wrong order."], "caution": "Some of these results are doubtful; see the notes after them.", "values": {"formation_energy_eV_per_atom": -0.064, "energy_above_hull_meV_per_atom": 38, "cohesive_energy_eV_per_atom": 4.24, "band_gap_eV": 0.0, "states_at_fermi_level_per_eV_per_atom": 0.75, "unenhanced_sommerfeld_coefficient_mJ_per_K2_per_mol_of_atoms": 1.76, "density_g_per_cm3": 9.61, "volume_Å3_per_atom": 12.27, "magnetic_order": "ferromagnetic", "kind_of_order_is_decided_in_this_method": false, "net_moment_μB_per_formula_unit": 4.03, "formation_energy_with_spin_orbit_eV_per_atom": -0.062, "band_gap_with_spin_orbit_eV": 0.0, "states_at_fermi_level_with_spin_orbit_per_eV_per_atom": 0.75, "dimensions_of_bonding": 3, "is_polar": false, "nearest_neighbours_Å": {"Cr–Ni": 2.5, "Ni–Ni": 2.5, "Ni–Sb": 2.58}, "neighbours": {"Cr": "12 Ni (8 at 2.50 and 4 at 2.60 Å) [cuboctahedron]", "Ni1": "8 Ni at 2.50 Å and 4 Cr at 2.60 Å [cuboctahedron]", "Ni2, Ni3, Ni4 and Ni6": "8 Ni at 2.58 to 2.64 Å and 4 Sb at 2.60 to 2.64 Å [cuboctahedron]", "Ni5": "2 Cr at 2.50 Å, 8 Ni (2 at 2.50, 4 at 2.60 and 2 at 2.64 Å) and 2 Sb at 2.58 Å [cuboctahedron]", "Sb1 and Sb2": "12 Ni at 2.58 to 2.64 Å [cuboctahedron]"}, "shortest_distances_of_other_pairs_Å": {"Cr–Sb": 3.5, "Cr–Cr": 3.67, "Sb–Sb": 3.67}, "lowest_mixture_of_other_formulas": [{"formula": "Ni", "share_of_atoms": 0.55}, {"formula": "NiSb", "space_group": "P6_3/mmc", "share_of_atoms": 0.4, "formation_energy_eV_per_atom": -0.255, "structure_is_from": "the Materials Project"}, {"formula": "Cr", "share_of_atoms": 0.05}], "energy_above_that_mixture_meV_per_atom": 38}, "structure": {"cell": {"a": 3.672, "c": 18.198}, "sites": [["Cr", "1a", 0, 0, 0], ["Ni", "1c", 0.5, 0.5, 0], ["Ni", "2e", 0, 0.5, 0.5], ["Ni", "2h", 0.5, 0.5, 0.197], ["Ni", "2h", 0.5, 0.5, 0.3988], ["Ni", "4i", 0, 0.5, 0.0929], ["Ni", "4i", 0, 0.5, 0.2966], ["Sb", "2g", 0, 0, 0.1926], ["Sb", "2g", 0, 0, 0.3977]], "relaxed_in": "r²SCAN", "before_relaxation": {"source": "a calculated one from the Alexandria database", "space_group": "P4/mmm", "cell": {"a": 3.71, "c": 18.368}, "sites": [["Cr", "1a", 0, 0, 0], ["Ni", "1c", 0.5, 0.5, 0], ["Ni", "2e", 0, 0.5, 0.5], ["Ni", "2h", 0.5, 0.5, 0.1957], ["Ni", "2h", 0.5, 0.5, 0.3985], ["Ni", "4i", 0, 0.5, 0.0917], ["Ni", "4i", 0, 0.5, 0.2962], ["Sb", "2g", 0, 0, 0.1926], ["Sb", "2g", 0, 0, 0.3976]]}}, "notes_on_the_results": {"notes": ["Another state ties with parallel spins, which are shown by convention.", "The formation energy is relative to antiferromagnetic bcc Cr, ferromagnetic fcc Ni and rhombohedral Sb.", "The relaxed crystal is itself among the listed phases, one from Alexandria.", "The magnetic order is undecided, since the lowest states are too close to rank with confidence."]}, "run_times": {"relaxation_and_ground_state": ["The learned potential PET-OMat, first guess at the structure, which DFT may not use (20 atoms): 17 s on 4 vCPUs (AMD EPYC).", "r²SCAN single point, 9 runs: from 17 s (20 atoms, 256 k-points, light settings) to 3.7 min (40 atoms, 128 k-points, spin-polarised, light settings) on 4 vCPUs, summing to 15 min.", "r²SCAN single point, 2 runs (spin-polarised): 2.5 min (40 atoms, 450 k-points) and 4.0 min (80 atoms, 64 k-points, light settings) on 16 vCPUs.", "r²SCAN relaxation (20 atoms, 144 k-points, spin-polarised, 5 steps): 99 s on 4 vCPUs (Intel Xeon 6975P-C).", "r²SCAN single point with band energies (20 atoms, 900 k-points, bands at 124 k-points, spin-polarised): 1.8 min on 16 vCPUs (AMD EPYC).", "r²SCAN single point with density of states (20 atoms, 98 k-points, 784-point k-mesh for the density of states, spin-polarised): 1.9 min on 4 vCPUs (AMD EPYC).", "r²SCAN+SOC single point with density of states (20 atoms, 98 k-points, 784-point k-mesh for the density of states): 1.9 min on 16 vCPUs (AMD EPYC).", "Together these used 4.0 vCPU-hours."]}}